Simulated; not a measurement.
{"formula": "RhPdB", "space_group": "C2/m", "property": "plasma frequency and Fermi velocity", "method": {"name": "r²SCAN", "program": "The DFT code and BoltzTraP2 26.3.1", "known_error": "In our tests on 28 metals, its plasma frequencies missed the measured ones by 13% in the median and were mostly too high, most of all in the magnets Fe and FeSn, at 1.7 and 2.6 times the measured."}, "notes": ["BoltzTraP2 interpolated the bands from 796 irreducible k-points. The sums over the Fermi surface are at 300 K, without spin–orbit coupling. The plasma frequency is Drude's, unscreened. All electrons are taken to have one mean free path λ, which isn't calculated. Correlations that make electrons heavier are left out."], "caution": "The crystal's structure or ground state is in some doubt; see the notes after the results.", "values": {"plasma_frequency_eV": 5.02, "rms_fermi_velocity_1e5_m_per_s": 5.02, "resistivity_times_mean_free_path_1e-16_ohm_m2": 10.3, "lowest_plasma_frequency_eV": 4.55, "highest_plasma_frequency_eV": 5.43, "resistivity_times_mean_free_path_along_best_axis_1e-16_ohm_m2": 8.27, "resistivity_times_mean_free_path_along_worst_axis_1e-16_ohm_m2": 12.6}, "structure": {"cell": {"a": 8.978, "b": 2.867, "c": 6.722, "beta": 125.64}, "sites": [["Rh", "4i", 0.0694, 0, 0.367], ["Pd", "4i", 0.3185, 0, 0.8918], ["B", "4i", 0.3769, 0, 0.3555]], "relaxed_in": "r²SCAN", "starting_structure": "a calculated one from the Alexandria database"}, "ground_state": {"method": "r²SCAN", "program": "dft", "energy_above_hull_meV_per_atom": 101, "magnetic_order": "none"}, "notes_on_the_results": {"notes": ["The plasma frequency is 5.43 eV along b, 5.06 at 10° from [101] and 4.55 at 10° from [10−1], with a root mean square of 5.02. On their own k-mesh, these sums have 0.45 states per eV and atom at the Fermi level.", "The resistivity times λ is 8.27 × 10⁻¹⁶ Ω m² along b, 11.1 at 21° from the normal to the ab plane and 12.6 at 2° from [10−1], with a harmonic mean of 10.3.", "The remaining notes are on the crystal's structure and ground state.", "The crystal lies 101 meV per atom above another structure of this formula, one built by analogy with a form of IrPdB, in space group Fdd2."]}, "run_times": {"this_property": ["r²SCAN single point with band energies, 3 runs (6 atoms, 756 k-points): from 10 s (bands at 295 k-points) to 20 s (bands at 796 k-points) on 16 vCPUs (Intel Xeon), summing to 42 s.", "BoltzTraP2, band interpolation and Boltzmann transport, 2 runs (6 atoms, 5 bands): 8 s (295 irreducible k-points) and 9 s (796 irreducible k-points) on 4 vCPUs (AMD EPYC).", "Together these used 12 vCPU-minutes."]}}